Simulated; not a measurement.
{"reaction": "[TeF₃(OH)(H₂O)] + HF ⇌ [TeF₄(H₂O)] + H₂O", "what": "Exchange of hydroxide, oxide or water for HF, to give Te(IV) with 4 × fluoride, at a net charge of 0", "ligand": {"name": "fluoride", "as_a_neutral_molecule": "HF", "SMILES_without_its_movable_protons,_and_with_its_donors_numbered": "[F-:1]"}, "about": "An equilibrium in water at 25 °C and infinite dilution, of the sort that decides what wet etches, cleans and polishes dissolve and keep in solution. A complex here has one central atom, and is given in its lowest form found, with whatever number of bound waters that has. Ions and ligands are crossed to fill series, so many of these species would really precipitate, polymerise or react further, or form too slowly to be seen, and none of that is considered.", "series": ["Exchange of hydroxide, oxide or water for HF, to give M(IV) with 4 × fluoride, at a net charge of 0", "Exchange of hydroxide, oxide or water for L, with a charge of 0, to give Te(IV) with 4 × L, at a net charge of 0", "Exchange of hydroxide, oxide or water for HF, to give Te(IV) with n × fluoride, at a net charge of 0", "Exchange of hydroxide, oxide or water for HF, to give Te(IV) with 4 × fluoride, at a net charge of q"], "method": {"solvent": "There are two models of the water, both inside a continuum. The fuller one gives each solute 12 explicit outer waters, beyond any that are bound to its centre. The other has no outer waters. The continuum has no hydrogen bonds, and hydrates small or highly charged ions too weakly, so without outer waters a reaction that neutralises charge is often too favourable by many powers of ten.", "structures": "The learned potential OrbMol-v2, with a cheap continuum and corrections from DFT, searched the number of bound waters, the donors, the protons' places, the shape and the conformation. The lowest forms were then relaxed in B3LYP-D4 by PySCF, in C-PCM water with SMD's radii, with def2-SVP on H to F, def2-TZVP on heavier atoms (less the main groups' f functions), and diffuse functions on N, chalcogens and halogens. They were ranked by their free energy in ωB97M-V, the main method, less 8 kJ/mol for each bound water, which is our estimate of its gain from outer waters. The lowest was given outer waters, as were any close second and any likely form with one or two more bound waters, which may last only among outer ones. The lowest of those was then taken, by that method and the potential's vibrations, or by DFT's own where those were in doubt. It's used in every method. The model with no outer waters uses the form from which that cluster was begun, which needn't be its own lowest. Except under its clusters, a species is described below as it is with no outer waters.", "outer_waters": "The learned potential searched about 250 arrangements of the outer waters on that form, and B3LYP-D4 relaxed the whole of the likeliest cluster in which the solute keeps its protons and ligands. Its vibrations are from one-sided differences of DFT's forces, less the potential's estimate of their anharmonic error. A solute X has the chemical potential of X(H₂O)₁₂, less that of (H₂O)₁₂ at a twelfth of the liquid's concentration. One minimum so stands for the liquid's many arrangements. Bound waters may come off as it relaxes, which leaves more than 12 outer ones, and those further ones are subtracted at water's own chemical potential. The solute's conformation isn't searched again among the waters, so it may keep an inner hydrogen bond that they would really open. A free ligand, or an ion with only water's ligands, usually has the mean of two or three independent searches. Any CCSD(T) value with outer waters is ωB97M-V's, plus what CCSD(T) changes in the reaction without them, in which each proton is for this counted as H₃O⁺ less H₂O. There is none if a species has another form among the waters.", "free_energies": "All methods share the terms for nuclear motion: a rigid rotor with B3LYP-D4's unscaled harmonic vibrations, from differences of its forces, with Grimme's free-rotor entropy for modes under about 100 cm⁻¹. Small imaginary wavenumbers, which waters' nearly free turns often give, count as real. The terms include the spin's multiplicity and the symmetry number, which for a complex and its clusters is that of its donors on the nearest ideal polyhedron, halved if it's chiral and its ligand isn't. A linear complex has the whole molecule's, if that is larger. Other forms, conformers and orbital degeneracy aren't counted. Solutes are at 1 mol/L, and water is the pure liquid.", "energies": "Final energies are single points by PySCF, in the def2-TZVPD basis with density fitting, in SMD's continuum of water at 25 °C, with SMD18's radii for Br and I and at least 2 Å for each metal. Elements past Kr have def2's scalar-relativistic core potentials, and there is no other relativity, no spin–orbit coupling and no counterpoise correction. The second continuum is C-PCM, with 1.2 times the van der Waals radii (1.32 Å for H, and at least 2.4 Å for metals) and no surface tensions. The values in a vacuum are on the same structures. There most ions with two or more negative charges don't bind their last electrons, which only the basis holds in. CCSD(T) is a composite estimate of its basis limit in a vacuum, with ωB97M-V's solvation energy added: Hartree–Fock in quadruple zeta, MP2's correlation extrapolated from triple and quadruple zeta (both by PySCF), and Psi4's DLPNO-CCSD(T) less its local MP2 in triple zeta, with its normal cut-offs, but for a tight one on pairs and looser ones on triples. The bases are jun-cc-pV(n+d)Z for H, B to F and Al to Cl, cc-pwCVnZ for the d block, and aug-cc-pwCVnZ less its highest diffuse shell for the heavier p block, with core potentials from Cu on. The d block's outer cores and the heavier p block's d shells are correlated, and other cores are frozen. On 14 small reactions of ours, the local approximation was 0.014 eV (0.6% of their mean size) from canonical CCSD(T) on average, and at most 0.04 eV (3%), and bound every complex a little too weakly.", "water": "With outer waters, a water molecule's chemical potential is the step from (H₂O)₁₂ to (H₂O)₁₃, by the means of about 16 searches of each. Without them, it's that of one molecule in the continuum, at 55.34 mol/L.", "properties": "Charges, spins and Wiberg's bond orders are of ωB97M-V's orbitals in SMD, in intrinsic atomic orbitals that are built on the free atoms' Hartree–Fock orbitals. The frontier levels are that calculation's too, where the lowest empty one is often a diffuse state, and the dipole is about the centre of mass.", "tests": "Of 464 species that were searched again with twice the starts, 13 came out over 14 kJ/mol lower with outer waters, which is 2.5 powers of ten in a constant, and 13 as much higher. The largest fall was 25 kJ/mol. Of 925 searches of outer waters on ions that had several, 1 ended over 25 kJ/mol above their middle one, or the lower of two. Such a stray is left out, but wouldn't be noticed in a complex with a ligand, which nearly always has only one. In 189 reactions with no outer waters, ωB97M-V/def2-QZVPPD was 2.9 kJ/mol from the main method on average (4.2% of their free energies' mean size). In 189 reactions with no outer waters, ωB97M-V by Psi4 was 0.9 kJ/mol from the main method on average (1.3% of their free energies' mean size).", "runs": "The runs below include those on rival forms, whose warnings needn't apply to the forms that are used."}, "results": [{"model": "with 12 outer waters", "equation": "[TeF₃(OH)(H₂O)] + HF ⇌ [TeF₄(H₂O)] + H₂O", "known_error": "We found too few measured constants of this sort to check it. As a rough guide, this is the check of our binding constants. Against 553 binding constants that were measured, or follow from measured constants, ωB97M-V's values with 12 outer waters were 2.5 powers of ten off on average (50% of their mean size), with a mean error of +1.8.", "scatter": "Independent searches of one solute's outer waters scatter by about 6 kJ/mol, which here is a standard deviation of about 1.5 in the value.", "log₁₀ K of exchange": {"ωB97M-V": -0.6, "PBE0-D3(BJ)": -1.3, "r²SCAN-D4": -1.5}, "agreement": "The 3 methods agree in sign, and span 0.9. They share the structures and the model of the water, whose errors aren't in that spread."}, {"model": "with no outer waters", "equation": "[TeF₃(OH)] + HF ⇌ [TeF₄(H₂O)]", "known_error": "We found too few measured constants of this sort to check it. As a rough guide, this is the check of our binding constants. Against 553 binding constants that were measured, or follow from measured constants, ωB97M-V's values with no outer waters were 9.3 powers of ten off on average (185% of their mean size), with a mean error of +9.3.", "log₁₀ K of exchange": {"ωB97M-V": 0.8, "PBE0-D3(BJ)": 0.8, "r²SCAN-D4": 2.3, "LC-ωPBE-D3(BJ)": 0.5, "CCSD(T)": -0.9}, "agreement": "The 5 methods differ in sign, and span 3.2. They share the structures and the model of the water, whose errors aren't in that spread.", "in_another_continuum": {"ωB97M-V in C-PCM": 1.5}}], "free_energy's_parts_kJ_per_mol": {"ωB97M-V energy in a vacuum": -25.0, "ωB97M-V SMD solvation": -15.5, "B3LYP-D4 nuclear motion, with spin and symmetry": 36.1, "total with no outer waters": -4.4, "ωB97M-V change to the model with outer waters": 8.0, "total with 12 outer waters": 3.7}, "species": [{"species": "[TeF₃(OH)]", "spin": "singlet", "coordination_number": 4, "shape": "seesaw", "opposite_each_other": ["F and F"], "bonds_to_the_centre": [{"donor": "F", "B3LYP-D4_lengths_Å": [1.935, 2.001, 2.017], "ωB97M-V_bond_orders": [0.6, 0.49, 0.48]}, {"donor": "OH", "B3LYP-D4_lengths_Å": [1.929], "ωB97M-V_bond_orders": [0.83]}], "ωB97M-V_charges_e": {"Te": 2.32, "F, on average": -0.64, "OH": -0.41}, "most_positive_proton": {"on": "O", "ωB97M-V_charge_e": 0.427, "B3LYP-D4_bond_length_Å": 0.978}, "ωB97M-V_levels_eV": {"highest filled": -11.782, "lowest empty": -0.202}, "ωB97M-V_dipole_D": 5.0, "ωB97M-V_SMD_solvation_energy_kJ_per_mol": -80.5, "CCSD_T1_diagnostic": 0.0167, "B3LYP-D4_zero_point_energy_kJ_per_mol": 49.3, "symmetry_number": 1, "searched": {"relaxations by the learned potential": 176, "constitutions ranked by DFT": 8, "forms that DFT began to relax": 9}, "other_forms": [{"form": "[TeF₃(OH)(H₂O)]", "spin": "singlet", "shape": "square pyramidal", "donors": {"F": 3, "OH": 1, "H₂O": 1}, "free_energy_above_it_with_no_outer_waters_kJ_per_mol": {"ωB97M-V": 4.7, "PBE0-D3(BJ)": 2.3, "r²SCAN-D4": -0.5, "LC-ωPBE-D3(BJ)": 6.9}}, {"form": "[TeF₃(OH)(H₂O)₂]", "spin": "singlet", "shape": "pentagonal pyramidal", "donors": {"F": 3, "H₂O": 2, "OH": 1}, "free_energy_above_it_with_no_outer_waters_kJ_per_mol": {"ωB97M-V": 23.7, "PBE0-D3(BJ)": 25.5, "r²SCAN-D4": 17.6, "LC-ωPBE-D3(BJ)": 31.2}}], "forms_compared_with_outer_waters": {"about": "Each is from its own search, and as DFT left it. Their free energies are by ωB97M-V and the learned potential's vibrations, and are unsure by about 10 kJ/mol. ", "forms": [{"form": "[TeF₃(OH)(H₂O)]", "spin": "singlet", "shape": "square pyramidal", "donors": {"F": 3, "OH": 1, "H₂O": 1}, "free_energy_kJ_per_mol": 0}, {"form": "[TeF₃(OH)(H₂O)₂]", "spin": "singlet", "shape": "octahedral", "donors": {"F": 3, "OH": 1, "H₂O": 2}, "free_energy_kJ_per_mol": 4}, {"form": "[TeF₃(OH)(H₂O)₂]", "spin": "singlet", "shape": "pentagonal pyramidal", "donors": {"F": 3, "H₂O": 2, "OH": 1}, "free_energy_kJ_per_mol": 5}]}, "its_clusters_with_outer_waters": [{"its_form_in_this_cluster": {"form": "[TeF₃(OH)(H₂O)]", "spin": "singlet", "shape": "square pyramidal", "donors": {"F": 3, "OH": 1, "H₂O": 1}}, "hydrogen_bonds_given_to_the_outer_waters": 3, "hydrogen_bonds_taken_from_them": 2, "ωB97M-V_charge_on_them_e": 0.2, "B3LYP-D4_bonds_to_the_centre_Å": {"F": [2.006, 2.038, 2.078], "OH": [1.925], "H₂O": [2.338]}, "ωB97M-V_chemical_potential_less_that_with_no_outer_waters_kJ_per_mol": 0.6}]}, {"species": "HF", "spin": "singlet", "most_positive_proton": {"on": "F", "ωB97M-V_charge_e": 0.511, "B3LYP-D4_bond_length_Å": 0.936}, "ωB97M-V_most_negative_donor's_charge_e": -0.51, "ωB97M-V_levels_eV": {"highest filled": -14.327, "lowest empty": 2.126}, "ωB97M-V_dipole_D": 2.17, "ωB97M-V_SMD_solvation_energy_kJ_per_mol": -17.9, "CCSD_T1_diagnostic": 0.01, "B3LYP-D4_zero_point_energy_kJ_per_mol": 23.4, "symmetry_number": 1, "searched": {"relaxations by the learned potential": 88, "constitutions ranked by DFT": 1, "forms that DFT began to relax": 1}, "its_clusters_with_outer_waters": [{"hydrogen_bonds_given_to_the_outer_waters": 1, "hydrogen_bonds_taken_from_them": 2, "ωB97M-V_charge_on_them_e": 0.17, "ωB97M-V_chemical_potential_less_that_with_no_outer_waters_kJ_per_mol": -12.1}, {"hydrogen_bonds_given_to_the_outer_waters": 1, "hydrogen_bonds_taken_from_them": 1, "ωB97M-V_charge_on_them_e": 0.16, "ωB97M-V_chemical_potential_less_that_with_no_outer_waters_kJ_per_mol": -9.1}, {"hydrogen_bonds_given_to_the_outer_waters": 1, "hydrogen_bonds_taken_from_them": 2, "ωB97M-V_charge_on_them_e": 0.17, "ωB97M-V_chemical_potential_less_that_with_no_outer_waters_kJ_per_mol": -8.6}]}, {"species": "[TeF₄(H₂O)]", "spin": "singlet", "coordination_number": 5, "shape": "distorted square pyramidal", "opposite_each_other": ["F and F", "F and H₂O"], "bonds_to_the_centre": [{"donor": "F", "B3LYP-D4_lengths_Å": [1.927, 1.959, 2.014, 2.014], "ωB97M-V_bond_orders": [0.59, 0.56, 0.49, 0.49]}, {"donor": "H₂O", "B3LYP-D4_lengths_Å": [2.398], "ωB97M-V_bond_orders": [0.25]}], "ωB97M-V_charges_e": {"Te": 2.36, "F, on average": -0.63, "H₂O": 0.16}, "most_positive_proton": {"on": "O", "ωB97M-V_charge_e": 0.443, "B3LYP-D4_bond_length_Å": 0.975}, "ωB97M-V_levels_eV": {"highest filled": -11.383, "lowest empty": 0.107}, "ωB97M-V_dipole_D": 9.78, "ωB97M-V_SMD_solvation_energy_kJ_per_mol": -114.0, "CCSD_T1_diagnostic": 0.0157, "B3LYP-D4_zero_point_energy_kJ_per_mol": 82.5, "symmetry_number": 1, "searched": {"relaxations by the learned potential": 176, "constitutions ranked by DFT": 6, "forms that DFT began to relax": 9}, "other_forms": [{"form": "[TeF₄(H₂O)₂]", "spin": "singlet", "shape": "octahedral", "donors": {"F": 4, "H₂O": 2}, "free_energy_above_it_with_no_outer_waters_kJ_per_mol": {"ωB97M-V": 13.8, "PBE0-D3(BJ)": 12.4, "r²SCAN-D4": 10.6, "LC-ωPBE-D3(BJ)": 17.0}}], "B3LYP-D4_harmonic_wavenumbers_cm⁻¹": "32i 82 117 137 196 217 246 266 288 448 473 496 523 584 650 1568 3699 3779", "B3LYP-D4_atoms_Å": "Te 0.000 0.000 0.000; F 1.611 -0.666 -1.008; F 0.591 1.680 -0.736; F -1.316 1.212 0.925; F 1.215 0.367 1.493; O -1.195 0.178 -2.072; H -1.894 -0.499 -2.120; H -1.645 1.034 -2.200", "forms_compared_with_outer_waters": {"about": "Each is from its own search, and as DFT left it. Their free energies are by ωB97M-V and the learned potential's vibrations, and are unsure by about 10 kJ/mol. ", "forms": [{"form": "[TeF₄(H₂O)]", "spin": "singlet", "shape": "square pyramidal", "donors": {"F": 4, "H₂O": 1}, "free_energy_kJ_per_mol": 0}, {"form": "[TeF₄(H₂O)₂]", "spin": "singlet", "shape": "octahedral", "donors": {"F": 4, "H₂O": 2}, "free_energy_kJ_per_mol": 33}]}, "its_clusters_with_outer_waters": [{"hydrogen_bonds_given_to_the_outer_waters": 2, "hydrogen_bonds_taken_from_them": 3, "ωB97M-V_charge_on_them_e": 0.15, "B3LYP-D4_bonds_to_the_centre_Å": {"F": [1.938, 2.003, 2.035, 2.041], "H₂O": [2.174]}, "ωB97M-V_chemical_potential_less_that_with_no_outer_waters_kJ_per_mol": -1.3}], "the_first_cluster's_B3LYP-D4_atoms_Å": "Te 0.000 0.000 0.000; F 1.154 0.697 -1.524; F 1.100 1.252 0.988; F -0.742 -0.308 1.876; F 1.496 -1.250 0.460; O -1.167 1.811 -0.288; H -2.172 1.799 -0.056; H -0.755 2.745 -0.111; O -2.108 5.752 -0.644; H -2.787 5.324 -0.071; H -2.326 5.486 -1.564; O 0.221 3.588 2.673; H 0.184 3.868 1.728; H 0.561 2.681 2.624; O -3.816 4.410 1.077; H -3.332 4.140 1.905; H -4.644 4.818 1.374; O -3.164 0.805 2.687; H -3.500 1.026 1.792; H -2.314 0.360 2.506; O -2.476 4.913 -3.306; H -1.886 5.414 -3.892; H -3.363 5.043 -3.679; O -0.102 4.098 0.000; H -0.783 4.772 -0.278; H 0.566 4.019 -0.726; O -1.883 2.179 -3.099; H -2.036 3.147 -3.182; H -1.501 2.062 -2.209; O -4.385 1.275 -2.407; H -3.518 1.597 -2.763; H -5.056 1.838 -2.821; O -2.473 3.428 3.217; H -2.701 2.472 3.100; H -1.498 3.482 3.049; O 1.664 3.409 -1.960; H 1.510 2.446 -1.886; H 1.359 3.641 -2.851; O -3.107 4.251 5.771; H -3.210 5.212 5.716; H -2.872 3.971 4.853; O -3.686 1.841 0.156; H -4.072 1.661 -0.740; H -3.884 2.782 0.383"}], "run_times": ["a search by a learned potential (OrbMol-v2, with a cheap continuum), with single points and forces by B3LYP-D4 in C-PCM water in PySCF, 2 runs (11 to 12 atoms): 109 to 116 s each on 8 vCPUs (AMD EPYC, Intel Xeon).", "relaxation of the likeliest forms by B3LYP-D4 in C-PCM water, in PySCF, 2 runs (11 to 12 atoms): 235 to 338 s each on 8 vCPUs (AMD EPYC, Intel Xeon).", "a search by a learned potential (OrbMol-v2, with a cheap continuum), with single points by B3LYP-D4 in C-PCM water in PySCF, 2 runs (2 to 3 atoms): 18 to 21 s each on 8 vCPUs (AMD EPYC).", "relaxation of the likeliest forms by B3LYP-D4 in C-PCM water, in PySCF, 2 runs (2 to 3 atoms): 16 to 17 s each on 4 vCPUs (AMD EPYC).", "vibrations by B3LYP-D4 in C-PCM water, in PySCF, 7 runs (2 to 12 atoms): 5 to 421 s each on 4 vCPUs (AMD EPYC, Intel Xeon).", "def2-TZVPD single points in PySCF, in four functionals in SMD water, and in ωB97M-V also in C-PCM and a vacuum, 9 runs (2 to 12 atoms): 9 to 217 s each on 4 vCPUs (AMD EPYC, Intel Xeon).", "a search for forms with more bound waters by a learned potential (OrbMol-v2, with a cheap continuum), with single points by B3LYP-D4 in C-PCM water in PySCF (12 atoms): 36 s on 8 vCPUs (Intel Xeon).", "a search of outer waters by a learned potential (OrbMol-v2, with a cheap continuum), 9 runs (38 to 48 atoms): 374 to 1,067 s each on 32 vCPUs (AMD EPYC, Intel Xeon).", "relaxation with outer waters by B3LYP-D4 in C-PCM water, in PySCF, 9 runs (38 to 48 atoms): 313 to 2,234 s each on 16 vCPUs (AMD EPYC, Intel Xeon).", "def2-TZVPD single points in PySCF, in three functionals in SMD water, 6 runs (42 to 48 atoms): 546 to 1,273 s each on 16 vCPUs (AMD EPYC, Intel Xeon).", "vibrations with outer waters by B3LYP-D4 in C-PCM water, in PySCF, 5 runs (38 to 44 atoms): 856 to 1,714 s each on 32 vCPUs (AMD EPYC).", "def2-TZVPD single points in PySCF, in three functionals in SMD water, 3 runs (38 atoms): 551 to 857 s each on 8 vCPUs (AMD EPYC, Intel Xeon)."]}